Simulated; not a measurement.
{"material": "amorphous SiO₂/largely crystalline HfO₂ with an oxide layer of 50% In and 50% Mo", "family": "dipole layers between amorphous silica and largely crystalline hafnia", "design": {"dopant": "Mo", "codopant": "In", "share": 50}, "added_cations_1e14_per_cm2": {"In": 3.63, "Mo": 3.63}, "method": "Learned potentials made this structure. NEP89 quenched the two films, and PET-MAD relaxed them, and then, with every mass set to 25 u, melted the middle of the stack at 5000 K, held it at 3200 K for 4.5 ps, cooled it to 1400 K in 9 ps and then to 100 K, and relaxed it. r²SCAN at 500 eV (PAW, Γ point, dipole correction) then relaxed it for up to 12 steps, towards 0.12 eV/Å. Atoms tagged 0 stayed where the potentials put them, and those tagged 2 moved as one body. The undoped stacks' and crystalline oxides' values were calculated beforehand in the DFT code, with the same PAW files. A threshold shift is the vacuum step of a blank, which is the same stack with a layer of HfO₂, less this stack's.", "check_against_measurements": "This method missed its check: for six elements, differences between mean shifts were 0.32 V off, where 0.25 was allowed and predicting no change gives 0.44. That supports a large change's direction, and not its size. The other quantities are unchecked. No measured shift was compared for In. No measured shift was compared for Mo.", "limits": "There is no silicon channel, gate metal or fixed charge, and the layer was put at the interface by hand. The potentials have no explicit long-range electrostatics. PET-MAD's energies favour large dipoles more than r²SCAN's do, so it probably exaggerates differences between layers. The slab's free faces can set its gap. The melt's height is fixed by an assumed volume for each oxide, which the added thickness mostly repeats.", "note": "This is one small glass. Its step scatters from glass to glass by 0.6 to 1.2 V, depending on the layer, so only the mean of many is a prediction. A state's shares are as the DFT code divides it among the atoms, and another division would give other shares.", "zero_of_the_shifts": "The blank only adds HfO₂ to HfO₂, which should shift nothing, yet its vacuum step lies 0.26 ± 0.05 V from that of the stack with no layer, for an unknown cause. So the zero of these shifts is unsure by about that much, and those from the blank were mostly more negative than the measured ones. This layer's mean shift is negative from the blank and positive from the stack with no layer, so the calculation doesn't show which way it moves a threshold.", "threshold_shift_of_all_cells_V": {"mean": -0.236, "standard_error": 0.079, "cells": 126, "mean_from_the_stack_with_no_layer": 0.022}, "r2SCAN": {"vacuum_step_hafnia_less_silica_eV": -1.553, "slab_gap_eV": 1.983, "highest_filled_state_shares": {"Si": 0.0, "O": 0.95, "Hf": 0.05, "Mo": 0.0, "In": 0.0}, "lowest_empty_state_shares": {"Si": 0.0, "O": 0.37, "Hf": 0.01, "Mo": 0.61, "In": 0.02}, "threshold_shift_V": -0.063, "largest_force_left_eV_per_angstrom": 0.109, "dopants": {"In": {"effective_coordination_number": 4.4, "oxygen_bond_angstrom": 2.1, "share_of_its_oxygens_on_Si": 0.53, "share_of_its_oxygens_on_Hf": 0.35}, "Mo": {"effective_coordination_number": 3.69, "oxygen_bond_angstrom": 1.773, "share_of_its_oxygens_on_Si": 0.0, "share_of_its_oxygens_on_Hf": 0.33}}, "Si_O_Si_bridges": 44, "oxygens_on_one_Si": 8, "O_O_bonds": 0}, "structure_from_the_learned_potentials": {"cell_angstrom": [10.5, 10.5, 30.0], "elements": "Si O Si O O O O O O Si O O O O Si Si O Si O Si O O O O Si O Si Si O O Si O O Si Si Si O O O Si O Si O O O Si Si Si Si O O O O O O O O O O O Si Si O O Si O O Si O O O O Hf O O O O O O O O O O O Hf Hf Hf O Hf O O O O O Hf Hf O O Hf O Hf O O O Hf O O O O Hf Hf O O Hf O O O O Hf Hf O O Hf Hf O O Hf O O Hf O O O Hf Hf O O O Hf O Hf O Hf O O O Mo O Mo In O In Mo O O O O O In Mo O O O O O O In O O O", "tags": "11101010110010101110000110000110000010011010110111100110111000100001110011112122211211121222111221212222121122212221211121121112211112211221222211111111111111111111111111", "positions_angstrom": [[5.522, 8.183, 11.871], [1.76, 2.11, 10.655], [2.654, 8.986, 11.588], [9.895, 1.526, 6.228], [8.467, 4.938, 13.067], [2.95, 8.216, 5.506], [4.033, 8.664, 12.379], [3.954, 6.67, 8.931], [1.292, 4.352, 15.204], [2.015, 1.53, 12.168], [7.539, 0.433, 5.46], [5.524, 9.154, 5.431], [1.594, 7.741, 11.742], [8.316, 4.594, 7.872], [6.939, 0.133, 11.428], [4.426, 3.384, 8.754], [5.922, 3.232, 12.473], [7.303, 4.206, 9.085], [9.956, 1.19, 10.096], [0.412, 2.685, 6.771], [1.203, 8.597, 7.417], [1.874, 0.763, 8.396], [1.94, 2.366, 6.355], [7.726, 5.215, 10.348], [8.881, 5.002, 11.491], [10.326, 4.081, 6.206], [7.068, 9.426, 5.901], [8.041, 10.284, 8.501], [0.317, 2.795, 8.4], [5.475, 8.265, 10.214], [4.872, 2.335, 11.7], [9.375, 7.399, 7.452], [2.1, 6.208, 7.0], [9.219, 7.242, 5.834], [4.06, 9.236, 6.161], [2.875, 1.327, 7.206], [3.513, 2.026, 12.554], [3.12, 4.274, 8.426], [8.546, 5.795, 5.509], [7.714, 4.126, 16.126], [5.535, 0.903, 11.283], [1.636, 7.568, 6.228], [6.664, 9.299, 12.293], [5.764, 4.244, 8.401], [7.658, 2.785, 9.827], [8.808, 2.123, 10.777], [8.265, 1.59, 6.337], [4.216, 8.248, 9.191], [0.703, 6.971, 10.632], [4.452, 3.053, 10.311], [7.543, 10.162, 9.993], [0.289, 7.352, 5.301], [3.415, 0.221, 6.162], [9.549, 3.458, 11.414], [2.999, 8.994, 9.983], [9.588, 9.929, 8.165], [5.897, 6.763, 12.454], [8.094, 1.203, 11.922], [0.934, 2.094, 13.223], [7.849, 1.303, 7.915], [10.303, 8.498, 8.215], [2.657, 5.803, 8.475], [1.521, 6.014, 9.613], [7.112, 9.356, 7.533], [8.732, 4.411, 6.328], [4.313, 8.902, 7.712], [8.168, 8.371, 5.3], [0.88, 1.647, 9.393], [1.99, 10.389, 12.057], [10.436, 8.094, 9.759], [4.19, 2.051, 7.851], [7.878, 3.098, 5.835], [4.286, 10.017, 19.397], [4.06, 3.265, 20.754], [2.343, 0.846, 18.725], [1.03, 9.519, 17.223], [0.73, 4.29, 24.699], [2.488, 10.395, 15.259], [4.231, 4.291, 24.699], [0.731, 9.54, 24.7], [9.483, 1.881, 22.69], [4.004, 0.734, 20.99], [0.619, 1.527, 16.489], [7.731, 9.538, 24.699], [7.689, 10.109, 19.441], [3.965, 4.702, 19.246], [6.084, 7.364, 20.514], [4.232, 9.539, 24.699], [2.542, 7.462, 20.622], [5.982, 9.856, 22.88], [5.98, 1.883, 22.69], [9.482, 9.856, 22.879], [7.698, 8.587, 20.868], [5.968, 0.96, 19.298], [0.718, 4.871, 19.376], [2.48, 8.389, 24.27], [4.228, 7.099, 24.637], [0.717, 5.999, 21.07], [9.482, 3.139, 24.272], [7.43, 3.142, 17.425], [4.232, 5.724, 23.169], [7.733, 4.29, 24.7], [7.734, 7.097, 24.64], [4.233, 1.849, 24.646], [9.379, 7.371, 20.617], [2.481, 4.608, 22.881], [2.539, 8.927, 19.215], [4.369, 8.508, 20.804], [9.482, 4.603, 22.877], [5.982, 3.139, 24.273], [9.482, 8.388, 24.271], [7.874, 0.783, 21.065], [0.731, 7.097, 24.644], [4.233, 0.477, 23.174], [2.476, 7.135, 22.686], [4.361, 5.989, 20.874], [0.732, 1.848, 24.645], [6.689, 6.47, 18.734], [7.816, 4.684, 19.035], [0.673, 9.855, 19.291], [2.483, 1.886, 22.691], [9.714, 3.456, 18.788], [9.545, 2.181, 20.584], [2.481, 3.141, 24.274], [2.316, 3.542, 18.935], [0.758, 0.718, 20.93], [2.381, 2.12, 20.493], [5.983, 4.606, 22.881], [5.982, 7.132, 22.688], [5.951, 2.411, 20.608], [7.674, 5.977, 21.048], [0.713, 3.332, 20.858], [9.456, 5.97, 19.216], [7.733, 0.474, 23.172], [0.731, 5.726, 23.17], [0.636, 8.476, 20.741], [5.854, 4.012, 19.247], [7.731, 1.847, 24.642], [0.733, 0.476, 23.173], [8.917, 3.188, 15.418], [7.734, 5.723, 23.17], [9.485, 7.132, 22.688], [5.981, 8.389, 24.27], [2.482, 9.86, 22.882], [5.95, 0.463, 14.996], [7.835, 3.279, 20.596], [3.01, 4.142, 15.615], [3.681, 4.964, 17.038], [2.235, 0.808, 16.635], [6.172, 5.009, 13.343], [6.469, 4.562, 15.278], [9.161, 1.948, 17.236], [0.575, 7.856, 16.396], [3.196, 2.347, 16.116], [6.382, 8.441, 16.093], [0.752, 6.45, 17.403], [7.617, 0.197, 17.257], [6.04, 8.965, 18.926], [7.836, 7.386, 17.244], [6.035, 10.146, 16.453], [9.332, 8.01, 15.955], [8.336, 5.383, 16.95], [2.445, 6.085, 19.207], [1.503, 7.604, 15.01], [9.518, 0.808, 18.998], [3.912, 4.609, 14.238], [10.146, 3.542, 13.792], [9.278, 8.733, 18.898], [4.357, 10.393, 17.241], [10.094, 6.05, 11.363]]}, "structure_after_r2SCAN": {"cell_angstrom": [10.5, 10.5, 30.0], "elements": "Si O Si O O O O O O Si O O O O Si Si O Si O Si O O O O Si O Si Si O O Si O O Si Si Si O O O Si O Si O O O Si Si Si Si O O O O O O O O O O O Si Si O O Si O O Si O O O O Hf O O O O O O O O O O O Hf Hf Hf O Hf O O O O O Hf Hf O O Hf O Hf O O O Hf O O O O Hf Hf O O Hf O O O O Hf Hf O O Hf Hf O O Hf O O Hf O O O Hf Hf O O O Hf O Hf O Hf O O O Mo O Mo In O In Mo O O O O O In Mo O O O O O O In O O O", "tags": "11101010110010101110000110000110000010011010110111100110111000100001110011112122211211121222111221212222121122212221211121121112211112211221222211111111111111111111111111", "positions_angstrom": [[5.497, 8.241, 11.85], [1.779, 2.13, 10.632], [2.627, 8.985, 11.561], [9.895, 1.526, 6.228], [8.349, 5.056, 13.01], [2.95, 8.216, 5.506], [4.014, 8.73, 12.358], [3.954, 6.67, 8.931], [1.198, 4.435, 15.004], [2.011, 1.509, 12.129], [7.539, 0.433, 5.46], [5.524, 9.154, 5.431], [1.611, 7.711, 11.729], [8.316, 4.594, 7.872], [6.948, 0.135, 11.405], [4.426, 3.384, 8.754], [5.939, 3.148, 12.436], [7.297, 4.211, 9.068], [9.966, 1.218, 10.122], [0.412, 2.685, 6.771], [1.203, 8.597, 7.417], [1.874, 0.763, 8.396], [1.94, 2.366, 6.355], [7.687, 5.238, 10.321], [8.831, 5.059, 11.473], [10.326, 4.081, 6.206], [7.068, 9.426, 5.901], [8.041, 10.284, 8.501], [0.317, 2.795, 8.4], [5.464, 8.316, 10.198], [4.867, 2.281, 11.658], [9.375, 7.399, 7.452], [2.1, 6.208, 7.0], [9.219, 7.242, 5.834], [4.06, 9.236, 6.161], [2.875, 1.327, 7.206], [3.525, 1.95, 12.522], [3.12, 4.274, 8.426], [8.546, 5.795, 5.509], [7.532, 4.11, 15.891], [5.539, 0.878, 11.18], [1.636, 7.568, 6.228], [6.654, 9.327, 12.302], [5.764, 4.244, 8.401], [7.671, 2.802, 9.82], [8.803, 2.14, 10.785], [8.265, 1.59, 6.337], [4.203, 8.252, 9.182], [0.703, 6.962, 10.62], [4.438, 3.065, 10.312], [7.583, 10.133, 10.001], [0.289, 7.352, 5.301], [3.415, 0.221, 6.162], [9.499, 3.491, 11.46], [2.975, 8.985, 9.96], [9.588, 9.929, 8.165], [5.846, 6.814, 12.423], [8.082, 1.211, 11.915], [0.934, 2.102, 13.168], [7.849, 1.303, 7.915], [10.303, 8.498, 8.215], [2.657, 5.803, 8.475], [1.516, 6.002, 9.606], [7.112, 9.356, 7.533], [8.732, 4.411, 6.328], [4.313, 8.902, 7.712], [8.168, 8.371, 5.3], [0.886, 1.654, 9.388], [1.928, 10.377, 11.996], [10.442, 8.095, 9.759], [4.19, 2.051, 7.851], [7.878, 3.098, 5.835], [4.17, 10.145, 19.103], [3.928, 3.416, 20.47], [2.228, 0.984, 18.451], [0.81, 9.707, 16.968], [0.597, 4.437, 24.389], [2.357, 10.452, 15.028], [4.099, 4.437, 24.39], [0.598, 9.686, 24.39], [9.35, 2.028, 22.38], [3.906, 0.892, 20.68], [0.544, 1.693, 16.19], [7.599, 9.685, 24.389], [7.587, 10.196, 19.125], [3.86, 4.834, 18.95], [5.939, 7.482, 20.201], [4.1, 9.686, 24.39], [2.425, 7.585, 20.309], [5.849, 10.003, 22.57], [5.847, 2.03, 22.38], [9.35, 10.002, 22.569], [7.548, 8.691, 20.537], [5.85, 1.047, 18.982], [0.586, 5.012, 19.056], [2.348, 8.535, 23.96], [4.095, 7.245, 24.327], [0.594, 6.137, 20.746], [9.35, 3.286, 23.962], [7.313, 3.146, 17.197], [4.099, 5.87, 22.86], [7.601, 4.436, 24.39], [7.601, 7.244, 24.33], [4.1, 1.996, 24.337], [9.289, 7.519, 20.308], [2.348, 4.755, 22.571], [2.424, 9.044, 18.901], [4.255, 8.653, 20.505], [9.35, 4.75, 22.567], [5.849, 3.285, 23.963], [9.35, 8.535, 23.961], [7.74, 0.897, 20.744], [0.599, 7.244, 24.334], [4.1, 0.624, 22.864], [2.343, 7.281, 22.376], [4.223, 6.122, 20.579], [0.6, 1.995, 24.336], [6.362, 6.491, 18.408], [7.673, 4.797, 18.781], [0.574, 9.99, 19.069], [2.351, 2.033, 22.382], [9.581, 3.595, 18.484], [9.41, 2.322, 20.287], [2.349, 3.287, 23.964], [2.204, 3.68, 18.628], [0.625, 0.876, 20.651], [2.257, 2.281, 20.199], [5.85, 4.753, 22.572], [5.85, 7.279, 22.378], [5.804, 2.497, 20.296], [7.516, 6.1, 20.71], [0.581, 3.478, 20.546], [9.304, 6.091, 18.932], [7.6, 0.62, 22.862], [0.598, 5.872, 22.86], [0.579, 8.61, 20.524], [5.716, 4.058, 18.933], [7.599, 1.994, 24.332], [0.6, 0.623, 22.863], [8.756, 3.221, 15.162], [7.601, 5.87, 22.86], [9.352, 7.278, 22.378], [5.849, 8.536, 23.96], [2.35, 10.007, 22.573], [5.789, 0.718, 14.747], [7.695, 3.398, 20.313], [2.938, 4.219, 15.338], [3.6, 5.089, 16.723], [2.122, 0.91, 16.376], [6.082, 4.997, 13.147], [6.237, 4.544, 15.109], [9.083, 2.033, 16.956], [0.157, 8.086, 16.186], [3.117, 2.434, 15.831], [5.946, 8.587, 15.641], [0.546, 6.661, 17.101], [7.46, 0.229, 16.932], [5.914, 9.055, 18.563], [7.186, 7.296, 16.69], [5.848, 10.304, 16.146], [8.874, 8.195, 15.914], [8.112, 5.434, 16.656], [2.322, 6.216, 18.879], [0.906, 7.915, 14.69], [9.39, 0.953, 18.705], [3.784, 4.678, 13.921], [10.145, 3.571, 13.688], [9.286, 8.936, 18.753], [4.188, 10.57, 16.959], [10.096, 6.034, 11.344]]}, "run_times": ["melt and quench of 2 cells with the learned potential PET-MAD, 64 runs (170 atoms): 1,964 to 9,350 s each on 4 vCPUs (AMD EPYC, Intel Xeon).", "r²SCAN relaxation, 128 runs (170 atoms): 116 to 1,309 s each on 16 vCPUs (AMD EPYC, Intel Xeon).", "HSE06 single point, 4 runs (170 atoms): 805 to 995 s each on 16 vCPUs (Intel Xeon)."]}